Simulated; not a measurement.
{"formula": "PbMoF5", "space_group": "C2/c", "property": "a calculation that gave no result", "of": {"calculation": "magnetocrystalline anisotropy", "settings": {"functional": "r2SCAN", "self-consistent": false}}, "method": {"name": "magnetocrystalline anisotropy, for the crystal as relaxed in r²SCAN+U (U = 2.7 eV on Mo)", "program": "dft"}, "notes": ["The remaining notes are on the crystal's structure and ground state.", "The gap in r²SCAN+U may be too narrow, but a U on Mo or W can also open a gap in a crystal that is really a metal.", "r²SCAN+U can choose the wrong magnetic order, or give one to a crystal that really has none."], "structure": {"cell": {"a": 9.359, "b": 7.037, "c": 8.117, "beta": 112.21}, "sites": [["Pb", "4e", 0, 0.4696, 0.25], ["Mo", "4a", 0, 0, 0], ["F", "4e", 0, 0.0736, 0.25], ["F", "8f", 0.0238, 0.2902, 0.5498], ["F", "8f", 0.2331, 0.0354, 0.0989]], "relaxed_in": "r²SCAN+U (U = 2.7 eV on Mo)", "starting_structure": "a calculated one from the Alexandria database"}, "ground_state": {"method": "r²SCAN+U", "program": "dft", "energy_above_hull_meV_per_atom": 26, "magnetic_order": "antiferromagnetic"}, "notes_on_the_results": {"notes": ["The anisotropy is not settled, since second variation couldn't be solved, and self-consistent runs alone aren't made for an order of so low a symmetry. The finest k-mesh has 45 points, with a smearing of 0.05 eV."]}, "run_times": {"this_calculation": ["r²SCAN single point with force-theorem magnetic anisotropy, stopped by an error (14 atoms, 45 k-points, spin-polarised): 30 s on 16 vCPUs (Intel Xeon).", "r²SCAN single point (14 atoms, 45 k-points, spin-polarised): 17 s on 16 vCPUs (Intel Xeon).", "pymatgen, Ewald sums of magnetic dipoles: 1 s on 4 vCPUs (AMD EPYC).", "Together these used 13 vCPU-minutes."]}}